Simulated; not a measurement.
{"formula": "CaFe2Ti2(PO4)6", "space_group": "R3", "property": "a calculation that gave no result", "of": {"calculation": "the phonons' Boltzmann equation", "settings": {"functional": "r2SCAN+U", "temperature": 300, "grain": 100}}, "method": {"name": "the phonons' Boltzmann equation, for the crystal as relaxed in r²SCAN+U (U = 2.5 eV on Fe and 1.4 eV on Ti)", "program": "dft"}, "notes": ["The remaining notes are on the crystal's structure and ground state.", "In our tests on oxides, the gap in r²SCAN with a U missed measured ones by 0.5 eV on average, and was about as often too wide as too narrow.", "r²SCAN+U can choose the wrong magnetic order, or give one to a crystal that really has none."], "caution": "The crystal's structure or ground state is in some doubt; see the notes after the results.", "structure": {"cell": {"a": 8.273, "c": 22.185}, "sites": [["Ca", "3a", 0, 0, -0.0003], ["Fe", "3a", 0, 0, 0.1473], ["Fe", "3a", 0, 0, 0.6473], ["Ti", "3a", 0, 0, 0.3537], ["Ti", "3a", 0, 0, 0.853], ["P", "9b", 0.0037, 0.2852, 0.747], ["P", "9b", 0.0427, 0.6637, 0.918], ["O", "9b", 0.0192, 0.8102, 0.1919], ["O", "9b", -0.0271, 0.805, 0.9133], ["O", "9b", 0.0846, 0.219, 0.6955], ["O", "9b", 0.0825, 0.2246, 0.4004], ["O", "9b", 0.144, 0.4756, 0.4733], ["O", "9b", 0.1872, 0.7385, 0.969], ["O", "9b", 0.2022, 0.7494, 0.2633], ["O", "9b", 0.1447, 0.4937, 0.7503]], "relaxed_in": "r²SCAN+U (U = 2.5 eV on Fe and 1.4 eV on Ti)", "starting_structure": "a calculated one from the Materials Project"}, "ground_state": {"method": "r²SCAN+U", "program": "dft", "energy_above_hull_meV_per_atom": 53, "magnetic_order": "ferromagnetic", "kind_of_order_is_decided_in_this_method": false}, "notes_on_the_results": {"notes": ["The conductivity isn't settled, since in 1 of the first 2 pairs of displaced supercells the electrons settled with other magnetic moments than the crystal's at rest.", "The remaining notes are on the crystal's structure and ground state.", "The crystal's relaxation moved far from the starting structure.", "The magnetic order is undecided, since the lowest states are too close to rank with confidence."]}, "run_times": {"this_calculation": ["Drawing of randomly displaced supercells: 7 s on 4 vCPUs (AMD EPYC).", "r²SCAN+U single point, 4 runs (spin-polarised): from 2.3 min (105 atoms, 18 k-points) to 7.8 min (175 atoms, 12 k-points) on 16 vCPUs (Intel Xeon), summing to 22 min.", "Together these used 5.8 vCPU-hours."]}}